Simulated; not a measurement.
{"formula": "YAlO3", "space_group": "R-3c", "property": "Seebeck coefficient against doping and temperature", "of": {"carriers": "holes"}, "method": {"name": "Boltzmann equation at a constant relaxation time, on HSE06's bands with spin–orbit coupling, as our own script fitted them to its levels and r²SCAN's", "program": "The DFT code and BoltzTraP2 26.3.1", "known_error": "In our only tests with gaps over 1 eV in r²SCAN, on three oxides and TiCoSb, whose gaps reach 2.2 eV, it fell short of all 14 measured coefficients, typically by a third."}, "notes": ["BoltzTraP2 interpolated the bands from 205 k-points that symmetry leaves distinct, and misses further points near the edges by about 2 meV.", "Each mass is that of one parabolic band with as many holes and the same conductivity or Seebeck coefficient.", "The values without an axis are for grains of all orientations side by side.", "While one sign of carrier conducts, the coefficient depends on how the relaxation time changes with energy, and not on its length. The second set of values has scattering in proportion to the density of states, which in doped crystals missed measurements by more, nearly always falling short, and sometimes had the wrong sign.", "Doping only moves the Fermi level in the static crystal's bands, which is crude at 10²¹ per cm³. Phonon drag and polarons are left out, and whether the crystal can be so doped or so heated isn't calculated.", "The remaining notes are on the crystal's structure and ground state.", "The gap in r²SCAN is typically 20 to 30% too narrow, by our tests."], "caution": "Some of these results are doubtful; see the notes after them.", "values": {"net_doping_per_cm3": [1e+18, 1e+19, 1e+20, 1e+21], "seebeck_coefficient_microvolt_per_K": {"300 K": [555, 359, 185, 106], "600 K": [719, 522, 332, 181], "900 K": [809, 611, 416, 235]}, "seebeck_coefficient_with_scattering_by_density_of_states_microvolt_per_K": {"300 K": [480, 284, 105, 1], "600 K": [592, 394, 202, 50], "900 K": [676, 478, 282, 109]}, "seebeck_coefficient_by_axis_microvolt_per_K": {"a": {"300 K": [579, 384, 216, 129], "600 K": [759, 561, 369, 202], "900 K": [835, 637, 440, 253]}, "c": {"300 K": [546, 350, 172, 88], "600 K": [696, 499, 309, 164], "900 K": [790, 592, 397, 221]}}, "conductivity_over_relaxation_time_1e18_per_ohm_m_s": {"300 K": [0.025, 0.25, 2.3, 17], "600 K": [0.018, 0.18, 1.7, 15], "900 K": [0.013, 0.13, 1.3, 12]}, "conductivity_over_relaxation_time_by_axis_1e18_per_ohm_m_s": {"a": {"300 K": [0.01, 0.1, 0.99, 11], "600 K": [0.0098, 0.098, 0.98, 9.5], "900 K": [0.0086, 0.086, 0.85, 8.2]}, "c": {"300 K": [0.054, 0.54, 4.9, 30], "600 K": [0.034, 0.34, 3.2, 25], "900 K": [0.023, 0.23, 2.3, 20]}}, "fermi_level_below_the_valence_band_top_eV": {"300 K": [-0.1, -0.04, 0.03, 0.15], "600 K": [-0.28, -0.16, -0.04, 0.11], "900 K": [-0.5, -0.32, -0.14, 0.05]}, "conductivity_mass_in_electron_masses": {"300 K": [1.1, 1.1, 1.2, 1.6], "600 K": [1.6, 1.6, 1.6, 1.9], "900 K": [2.1, 2.1, 2.1, 2.3]}, "seebeck_mass_in_electron_masses": {"300 K": [1.6, 1.6, 1.8, 3.8], "600 K": [2.9, 2.9, 3.0, 4.1], "900 K": [3.8, 3.9, 3.9, 4.3]}, "highest_power_factor_over_relaxation_time_1e10_W_per_m_K2_s": {"300 K": 19, "600 K": 48, "900 K": 67}, "doping_at_that_power_factor_per_cm3": {"300 K": 1e+21, "600 K": 1e+21, "900 K": 1e+21}, "seebeck_coefficient_at_that_power_factor_microvolt_per_K": {"300 K": 106, "600 K": 181, "900 K": 235}, "gap_of_these_bands_eV": 6.74}, "structure": {"cell": {"a": 5.261, "c": 12.638}, "sites": [["Y", "6a", 0, 0, 0.25], ["Al", "6b", 0, 0, 0], ["O", "18e", 0.4264, 0, 0.25]], "relaxed_in": "r²SCAN", "starting_structure": "a calculated one from the Open Quantum Materials Database"}, "ground_state": {"method": "r²SCAN", "program": "dft", "energy_above_hull_meV_per_atom": 26, "magnetic_order": "none"}, "notes_on_the_results": {"notes": ["The bands are r²SCAN's, corrected by a fit to HSE06's own levels at 56 k-points. Near the edges the fit misses a point that is left out of it by about 2 meV, on average.", "The bands have a gap of 6.74 eV, against a gap of 5.67 eV in r²SCAN with spin–orbit coupling.", "Within 0.3 eV of their top, the valence bands have maxima at Γ (one valley) and at the zone-boundary point k = (0, 0.5, 1) (3 valleys, 0.12 eV lower). Here k is in the reciprocal axes of the conventional cell. Valleys with a barrier of under 15 meV between them count as one.", "The highest power factor is sought among the dopings of 10¹⁷ to 10²¹ per cm³ that give the coefficient the carriers' own sign, and leave the Fermi level within 0.5 eV of the gap. At 300, 600 and 900 K it is still rising at one of those limits.", "The remaining notes are on the crystal's structure and ground state.", "The crystal lies 26 meV per atom above another structure of this formula, one from the Materials Project in space group Pnma."]}, "run_times": {"this_property": ["r²SCAN+SOC single point with band energies, 3 runs (10 atoms, 108 k-points): from 8 s (bands at 42 k-points) to 13 s (bands at 130 k-points) on 16 vCPUs (AMD EPYC), summing to 30 s.", "r²SCAN+SOC single point with band energies, 3 runs (10 atoms, 108 k-points): from 5 s (bands at 4 k-points) to 7 s (bands at 18 k-points) on 4 vCPUs (AMD EPYC), summing to 19 s.", "Gaussian-process model of a hybrid's correction to the bands, 3 runs: 1 to 2 s each on 4 vCPUs (Intel Xeon), summing to 4 s.", "HSE06+SOC single point with band energies, 2 runs (10 atoms, 4×4×4 k-mesh, light settings): 60 s (bands at 19 k-points) and 70 s (bands at 24 k-points) on 16 vCPUs (AMD EPYC).", "BoltzTraP2, band interpolation and Boltzmann transport (10 atoms, 14 bands, 205 irreducible k-points): 10 s on 4 vCPUs (Intel Xeon).", "BoltzTraP2, band interpolation and search for valleys (10 atoms, 14 bands, 205 irreducible k-points): 3 s on 4 vCPUs (Intel Xeon).", "Together these used 45 vCPU-minutes."]}}